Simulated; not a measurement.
{"formula": "Ag3SbO4", "space_group": "P4_122", "property": "point defect", "of": {"defect": "O vacancy", "site_is_one_of": [["O", "8d", 0.0866, 0.3047, 0.7337], ["O", "8d", 0.3042, 0.4842, 0.9799]]}, "method": {"name": "r²SCAN supercell at one k-point, searched from several starting structures in PBEsol, corrected for its size, and set against HSE06's band edges", "program": "VASP 6.6.1, with our DFT code for the band edges and the permittivity, and pydefect 0.10.1 for the correction", "known_error": "Seven anion vacancies' levels were 0.6 eV from measured ones on average; formation energies were 0.5 eV off for Schottky and Frenkel pairs, nearly all in halides, and a like calculation of neutral oxygen vacancies was 0.8 eV off."}, "notes": ["The band edges are HSE06's, by our DFT code, 1.1 eV apart. Aligned by the mean electrostatic potential, HSE06's valence-band top lies 0.76 eV below r²SCAN's, and its conduction-band bottom 0.09 eV above r²SCAN's, whose gap is 0.22 eV with the supercell's settings. These values leave out spin–orbit coupling, which narrows the ground state's gap by 0.02 eV. Unless it is said below, a deep level stays put while those edges move, so its depth changes by that edge's shift.", "The remaining notes are on the crystal's structure and ground state.", "r²SCAN puts Cu's and Ag's filled d levels too high, so such a compound's gap is typically 0.8 to 1.5 eV too narrow, and can close."], "caution": "Some of these results are doubtful; see the notes after them.", "structure": {"cell": {"a": 7.15, "c": 8.735}, "sites": [["Ag", "4a", 0, 0.1804, 0], ["Ag", "4a", 0, 0.7374, 0], ["Ag", "4b", 0.5, 0.7992, 0], ["Sb", "4b", 0.5, 0.2791, 0], ["O", "8d", 0.0866, 0.3047, 0.7337], ["O", "8d", 0.3042, 0.4842, 0.9799]], "relaxed_in": "r²SCAN", "starting_structure": "a calculated one from the Materials Project"}, "values": {"stable_charges": null, "transition_levels": null, "formation_energy_with_fermi_level_at_valence_band_top_eV": null, "formation_energy_with_fermi_level_in_mid_gap_eV": null}, "ground_state": {"method": "r²SCAN", "program": "our DFT code", "energy_above_hull_meV_per_atom": 6, "magnetic_order": "none"}, "notes_on_the_results": {"notes": ["By its imaginary polar vibration the perfect crystal would distort at 0 K, and these numbers are for the undistorted form.", "Charges from +2 to 0 were calculated, in a supercell of 64 atoms whose images lie 10.1 Å apart. There, at one mean-value k-point, away from Γ, VASP relaxed four defect structures with PBEsol, and then, with r²SCAN, the best at each charge that the defect held. A relaxation stops, often at its first step in the second functional, once it is predicted to gain under 4 meV more in the first or 8 meV in the second, and that gain is counted. One that runs out of steps may have up to 50 meV left. The size correction (after Kumagai and Oba) uses a static permittivity taken as 13 to 23 by axis. In our DFT code's perturbation theory with r²SCAN a polar vibration is imaginary, at 23i cm⁻¹, so the crystal has no static permittivity of its own, and that vibration is taken as real and very soft.", "The defect's levels aren't settled, since at a charge of +2 and 0 the whole cell rearranged. Started from the same rearrangement, the perfect supercell falls by 0.28 eV in PBEsol, so at the search's rough settings the crystal itself isn't stable.", "These further numbers aren't settled. States at a charge of +2 and 0 aren't counted, since the whole cell rearranged. If they are counted, then by r²SCAN's own states, at +2 and 0, (+2/0) lies 0.29 eV below the conduction-band bottom. A rearranged cell's energy may include the 0.28 eV that the perfect supercell gains too. The formation energy in mid-gap is then 1.09 eV, under the conditions of growth that favour the defect most."]}, "run_times": {"this_property": ["Our DFT code, HSE06 single point (32 atoms, 32 k-points): 3.8 min on 16 vCPUs (AMD EPYC).", "Our DFT code, r²SCAN single point with band energies (32 atoms, 54 k-points, bands at 4 k-points): 40 s on 4 vCPUs (AMD EPYC).", "Our DFT code, r²SCAN DFPT Γ-point phonons, permittivity and Born charges with their ground state (32 atoms, 96 k-points, further k-points of its own for the field's response): 9.0 min on 16 vCPUs (AMD EPYC).", "Our DFT code, r²SCAN DFPT Γ-point phonons with their ground state (32 atoms, 360 k-points): 19 min on 16 vCPUs (AMD EPYC).", "pydefect, finite-size charge corrections, 3 runs: 2 to 3 s each on 4 vCPUs (AMD EPYC), summing to 8 s.", "Its runs, timed or not, include those on the perfect crystal, and any on an element, but not those behind its hull of competing phases."]}}